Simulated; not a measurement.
{"formula": "Zr2TiNi4Sb4", "space_group": "I-42m", "property": "phonon spectrum", "method": {"name": "harmonic phonons by finite displacements in r²SCAN", "program": "The DFT code for the forces and phonopy 4.13 for the interpolation, with our own scripts for the force constants and sums", "known_error": "In our tests of r²SCAN on insulators without moments, the highest optical frequency at Γ, without any longitudinal shift, was typically 1.3% from the measured one (91 crystals) and the entropy at 298 K 1.2% (62), with nine in ten within about 6 and 4%, but one soft polar mode was 30% too low."}, "notes": ["The force constants are from frozen waves at 4 distinct wavevectors, on a superlattice that is at least 12 Å across.", "The LO–TO splitting is from Born charges and ε∞ found by perturbation theory with r²SCAN.", "The optical frequencies at Γ are without the shift of the longitudinal modes.", "The sums over the modes are given whether or not the crystal survives to each temperature, and leave out anharmonicity and thermal expansion.", "An instability between the calculated wavevectors could be missed, as could a weak one to a uniform strain.", "The Debye temperature is that of a Debye spectrum with the same mean frequency, and can lie far from the usual one, which rests on the sound waves.", "The dispersion's lines are in the reciprocal axes of the conventional cell, and run from Γ up to the wave that doubles the primitive cell. A point with * is interpolated, which is least sure for the lowest branches, and can make a real mode imaginary. At ζ = 0 the longitudinal modes have their shift for that direction.", "Wavevectors q are in the reciprocal axes of the conventional cell.", "The values leave out spin–orbit coupling."], "caution": "The crystal's structure or ground state is in some doubt; see the notes after the results.", "structure": {"cell": {"a": 6.006, "c": 11.909}, "sites": [["Zr", "4d", 0, 0.5, 0.25], ["Ti", "2a", 0, 0, 0], ["Ni", "8i", 0.234, 0.234, 0.1254], ["Sb", "4c", 0, 0.5, 0], ["Sb", "4e", 0, 0, 0.2633]], "relaxed_in": "r²SCAN", "starting_structure": "a calculated one from the Open Quantum Materials Database"}, "values": {"has_imaginary_modes": false, "highest_frequency_cm-1": 271, "optical_frequencies_at_gamma_cm-1": [104, 104, 110, 112, 119, 119, 128, 128, 164, 172, 172, 185, 185, 187, 189, 210, 211, 214, 214, 222, 223, 237, 240, 244, 244, 244, 248, 248, 256, 256], "highest_longitudinal_frequency_at_gamma_cm-1": 271, "frequencies_at_zone_boundary_cm-1": {"q = (0, 0, 1)": [64, 64, 89, 89, 103, 104, 112, 112, 119, 119, 126, 152, 165, 176, 176, 182, 182, 197, 197, 210, 211, 211, 215, 231, 244, 244, 249, 249, 251, 251, 251, 256, 259], "q = (1/2, 0, 1/2)": [73, 81, 87, 93, 103, 110, 118, 122, 126, 138, 146, 153, 168, 173, 175, 185, 185, 193, 195, 205, 215, 218, 218, 226, 227, 238, 239, 243, 247, 249, 252, 257, 266], "q = (1/2, 1/2, 0)": [78, 80, 100, 101, 108, 115, 126, 127, 128, 146, 159, 164, 165, 172, 176, 186, 190, 197, 202, 204, 208, 212, 222, 225, 231, 235, 237, 237, 240, 240, 241, 255, 268]}, "dispersion_cm-1": {"(ζ, 0, 0)": {"ζ = 0": [0, 0, 0, 104, 104, 110, 112, 119, 119, 128, 128, 164, 172, 172, 185, 185, 187, 189, 210, 211, 214, 217, 222, 223, 237, 240, 244, 245, 248, 248, 250, 256, 271], "ζ = 1/2*": [72, 77, 84, 100, 104, 110, 112, 124, 125, 135, 149, 162, 166, 173, 177, 182, 189, 193, 195, 198, 215, 217, 221, 225, 230, 233, 240, 244, 244, 251, 252, 259, 265], "ζ = 1": [64, 64, 89, 89, 103, 104, 112, 112, 119, 119, 126, 152, 165, 176, 176, 182, 182, 197, 197, 210, 211, 211, 215, 231, 244, 244, 249, 249, 251, 251, 251, 256, 259]}, "(ζ, ζ, 0)": {"ζ = 0": [0, 0, 0, 104, 104, 110, 112, 119, 119, 128, 128, 164, 172, 172, 185, 185, 187, 189, 210, 211, 214, 217, 222, 223, 237, 240, 244, 245, 248, 248, 250, 256, 271], "ζ = 1/4*": [55, 59, 90, 97, 102, 114, 123, 130, 131, 134, 135, 143, 169, 173, 182, 184, 188, 191, 209, 211, 211, 218, 220, 228, 230, 237, 240, 243, 243, 244, 247, 255, 269], "ζ = 1/2": [78, 80, 100, 101, 108, 115, 126, 127, 128, 146, 159, 164, 165, 172, 176, 186, 190, 197, 202, 204, 208, 212, 222, 225, 231, 235, 237, 237, 240, 240, 241, 255, 268]}, "(0, 0, ζ)": {"ζ = 0": [0, 0, 0, 104, 104, 110, 112, 119, 119, 128, 128, 164, 172, 172, 185, 185, 187, 193, 210, 211, 214, 214, 222, 223, 237, 244, 244, 244, 248, 248, 256, 256, 262], "ζ = 1/2*": [39, 39, 72, 102, 102, 107, 114, 114, 122, 122, 123, 144, 174, 174, 183, 184, 191, 191, 204, 210, 213, 213, 215, 226, 244, 244, 248, 248, 248, 249, 254, 254, 260], "ζ = 1": [64, 64, 89, 89, 103, 104, 112, 112, 119, 119, 126, 152, 165, 176, 176, 182, 182, 197, 197, 210, 211, 211, 215, 231, 244, 244, 249, 249, 251, 251, 251, 256, 259]}}, "density_of_states": {"bin_width_cm-1": 20, "percent_of_modes": [0, 0, 1, 4, 6, 11, 10, 4, 8, 13, 12, 11, 16, 3]}, "mean_frequency_cm-1": 179, "mean_frequency_by_element_cm-1": {"Zr": 189, "Ti": 221, "Ni": 198, "Sb": 145}, "debye_temperature_of_the_mean_frequency_K": 344, "widest_gap_cm-1": 0, "zero_point_energy_meV_per_atom": 33.3, "vibrational_free_energy_meV_per_atom": {"50 K": 33, "100 K": 30, "200 K": 14, "298 K": -14, "600 K": -140, "1000 K": -367}, "vibrational_entropy_J_per_K_mol_atoms": {"50 K": 2.3, "100 K": 9.2, "200 K": 22.1, "298 K": 31.1, "600 K": 47.9, "1000 K": 60.5}, "isochoric_heat_capacity_J_per_K_mol_atoms": {"50 K": 5.6, "100 K": 14.8, "200 K": 21.5, "298 K": 23.3, "600 K": 24.5, "1000 K": 24.8}, "isochoric_specific_heat_at_298_K_J_per_g_K": 0.269, "mean_on_site_force_constant_N_per_m": {"Zr": 209, "Ti": 144, "Ni": 144, "Sb": 172}, "rms_displacement_along_one_axis_at_298_K_Å": {"Zr": 0.062, "Ti": 0.07, "Ni": 0.071, "Sb": 0.069}, "rms_displacement_along_one_axis_at_0_K_Å": {"Zr": 0.033, "Ti": 0.042, "Ni": 0.04, "Sb": 0.033}, "rms_displacement_by_axis_at_298_K_Å": {"Zr": {"c": 0.062, "perpendicular to c": 0.063}, "Ti": {"c": 0.072, "perpendicular to c": 0.069}, "Ni": {"c": 0.072, "perpendicular to c": 0.071}, "Sb": {"c": 0.07, "perpendicular to c": 0.069}}}, "ground_state": {"method": "r²SCAN", "program": "dft", "energy_above_hull_meV_per_atom": 13, "magnetic_order": "none"}, "notes_on_the_results": {"notes": ["The zone's boundary is listed only where a wave doubles the cell. The softest mode there has 55% of its kinetic energy on Sb, 26% on Zr and 20% on Ni, and moves the atoms mostly perpendicular to c.", "The spectrum has no gap wider than 6 cm⁻¹.", "The remaining notes are on the crystal's structure and ground state.", "Without spin–orbit coupling, a narrow gap in r²SCAN of a compound of Sb, Te, Hg or Tl can be too wide as well as too narrow."]}, "run_times": {"this_property": ["r²SCAN single point (11 atoms, 256 k-points): 31 s on 4 vCPUs (AMD EPYC).", "r²SCAN single point, 46 runs: from 19 s (11 atoms, 256 k-points) to 69 s (22 atoms, 128 k-points) on 16 vCPUs (AMD EPYC), summing to 40 min.", "r²SCAN DFPT permittivity and Born charges with their ground state (11 atoms, 5×5×5 k-mesh, further k-points of its own for the field's response): 28 s on 16 vCPUs (AMD EPYC).", "phonopy, phonon spectrum and thermal properties from given force constants (11 atoms): 3 s on 4 vCPUs (AMD EPYC).", "phonopy, phonon density of states from given force constants (11 atoms): 2 s on 4 vCPUs (AMD EPYC).", "phonopy, phonon dispersion from given force constants (11 atoms): 2 s on 4 vCPUs (AMD EPYC).", "Together these used 11 vCPU-hours."]}}